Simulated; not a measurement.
{"formula": "Nb3VO8", "space_group": "Cm", "property": "surface energy and work function", "of": {"face": "(1 0 0)", "terminations": ["half a plane of O, with Nb at 0.63 Å beneath it as cut", "half a plane of O, with O at 1.34 Å and Nb at 1.85 Å beneath it as cut"]}, "method": {"name": "r²SCAN on a slab", "program": "dft", "known_error": "In our r²SCAN tests on four faces of Fe and Ni, work functions were 0.25 to 1.0 eV too low, and Fe's mean surface energy matched measurement; other magnets' are untested."}, "notes": ["The slab was started in the crystal's magnetic order, and no other was tried at the face.", "The surface stress is rough: in our test on one face of a metal, it went from 0.8 to 1.9 N/m with the mesh and the thickness.", "The moments are sizes, for each element's outermost atoms, however deep those lie. Each is within a sphere whose radius is about 0.4 of its atom's shortest bond, so a change in that bond at the face changes the value by that alone.", "The cut leaves half of one plane on each side, and a face that ends in a whole plane can have very different values.", "The cut breaks 7.5 Nb–O (1.85 to 2.30 Å) and 1.9 V–O (2.02 Å) bonds per nm², for the two new faces together.", "The slab's two sides differ, so its energy and stress are their means, and any pair of numbers is in the order of the terminations.", "The slab's atoms weren't shaken in DFT, so any distortion that orders the orbitals at the face may have been missed. In our tests with a U on six faces whose ions have a choice of orbitals, shaking lowered two surface energies, by 12 and 23%.", "The slab is bare and stoichiometric. A learned potential (PET-OMat) chose its cut and starting positions, from which r²SCAN relaxed it, with its middle held. A reconstruction may have been missed, and no other thickness was tried.", "The remaining notes are on the crystal's structure and ground state.", "Without a U, r²SCAN can turn an insulating oxide or halide with moments into a metal.", "r²SCAN can give a metal moments that are too large, or that the real one lacks, and can choose the wrong order."], "caution": "Some of these results are doubtful; see the notes after them.", "structure": {"cell": {"a": 12.388, "b": 3.977, "c": 6.714, "beta": 106.66}, "sites": [["Nb", "2a", 0, 0, 0], ["Nb", "2a", 0.1054, 0, 0.5891], ["Nb", "2a", 0.7911, 0, 0.5654], ["V", "2a", 0.6946, 0, 0.9879], ["O", "2a", 0.0412, 0, 0.303], ["O", "2a", 0.1533, 0, 0.9262], ["O", "2a", 0.2771, 0, 0.6108], ["O", "2a", 0.5284, 0, 0.9986], ["O", "2a", 0.6327, 0, 0.6405], ["O", "2a", 0.7551, 0, 0.2875], ["O", "2a", 0.8438, 0, 0.9233], ["O", "2a", 0.957, 0, 0.6515]], "relaxed_in": "r²SCAN", "starting_structure": "a calculated one from the Alexandria database", "slab": {"atoms": 48, "thickness_A": 11.9, "surface_cell": {"a": 6.71, "b": 7.95, "gamma": 90.0}}}, "values": {"mean_surface_energy_J_per_m2": 1.06, "work_function_eV": [3.87, 5.42], "mean_tensile_surface_stress_averaged_over_directions_N_per_m": 0.5, "outer_atoms_move_out_from_slab_middle_A": [{"O": -0.29}, {"O": -0.02}], "moment_within_spheres_of_topmost_atoms_μB": [{"V": {"least": 1.26, "greatest": 1.86}}, {"V": 1.7}], "their_moment_within_spheres_in_the_crystal_μB": [{"V": 1.77}, {"V": 1.77}]}, "ground_state": {"method": "r²SCAN", "program": "dft", "energy_above_hull_meV_per_atom": 40, "magnetic_order": "ferromagnetic"}, "notes_on_the_results": {"notes": ["In r²SCAN+U (U = 1 eV on V) the crystal is a metal. Here it's relaxed and cut without the U, which our slabs keep only for closed shells, or for magnets with a clear gap. The slab's d or f electrons may still have settled in other orbitals than the crystal's, which isn't checked directly.", "Another cut of this face gives 1.09 J/m², as the mean of its two sides."]}, "run_times": {"this_property": ["The learned potential PET-OMat, first guess at the structure, which DFT may not use (12 atoms): 11 s on 4 vCPUs (AMD EPYC).", "The learned potential PET-OMat, screening and relaxations of candidate slabs, 3 runs (at most 96 atoms): from 82 s (1 face) to 4.4 min (15 faces) on 16 vCPUs, summing to 8.1 min.", "r²SCAN relaxation in a fixed cell, 4 runs (spin-polarised, cell with vacuum): from 81 s (24 atoms, 60 k-points, 9 steps) to 8.5 min (72 atoms, 18 k-points, 14 steps) on 16 vCPUs (AMD EPYC), summing to 16 min.", "r²SCAN single point, 8 runs (spin-polarised): from 65 s (24 atoms, 126 k-points, cell with vacuum) to 4.0 min (72 atoms, 45 k-points, cell with vacuum) on 16 vCPUs (AMD EPYC), summing to 17 min.", "r²SCAN single point with band energies (72 atoms, 45 k-points, bands at 17 k-points, spin-polarised, cell with vacuum): 5.6 min on 16 vCPUs (AMD EPYC).", "Together these used 12 vCPU-hours.", "These runs were for 4 cuts of its faces together."]}}